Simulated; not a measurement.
{"formula": "Sr2CuSbP", "space_group": "Cmc2_1", "property": "Bader charges", "method": {"name": "r²SCAN+rVV10, with Bader's analysis of the density", "program": "our DFT code", "known_error": "In our tests on over 100 crystals, our DFT code's and VASP's mean charges of an element differed by 0.01 e in the median, and by about 0.3 e at most, in perchlorates, where our DFT code's match a calculation with all the electrons."}, "notes": ["A Bader charge is not an oxidation state: in a salt it's usually smaller, and in an alloy it also counts how the atoms share the space.", "Our own script averages the atoms' charges, and gives any maximum of the density on a bond between two like atoms of a non-metal or metalloid to those atoms.", "Electrons between the atoms, as in an electride, count as an atom's unless the density has a maximum there.", "The values leave out spin–orbit coupling."], "values": {"mean_charges_e": {"Sr": 1.41, "Cu": -0.1, "Sb": -1.32, "P": -1.4}, "mean_basin_volumes_Å3": {"Sr": 20.4, "Cu": 18.4, "Sb": 46.0, "P": 31.2}}, "structure": {"cell": {"a": 4.045, "b": 17.319, "c": 7.779}, "sites": [["Sr", "4a", 0, 0.0133, 0], ["Sr", "4a", 0, 0.2595, 0.4329], ["Cu", "4a", 0, 0.3718, 0.1046], ["Sb", "4a", 0, 0.3882, 0.7762], ["P", "4a", 0, 0.1393, 0.7297]], "relaxed_in": "r²SCAN+rVV10", "starting_structure": "a calculated one from the Open Quantum Materials Database"}, "ground_state": {"method": "r²SCAN+rVV10", "program": "our DFT code", "energy_above_hull_meV_per_atom": 93, "magnetic_order": "none"}, "run_times": {"this_property": ["Our DFT code, r²SCAN+rVV10 single point with Bader charges (10 atoms, 360 k-points): 23 s on 16 vCPUs (AMD EPYC)."]}}